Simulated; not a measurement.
{"material": "ZnO with Zr on 2.08% of the cation sites and compensating vacancies on 2.08% of the cation sites, stress-free", "wanted": "its permittivity, stiffness and piezoelectric constants", "series": ["ZnO with 1 X on cation sites and 1 cation vacancy, in a cell of 48 formula units, stress-free: the element X changes", "ZnO with n Zr on cation sites and n cation vacancies, in a cell of 48 formula units, stress-free: the number n changes"], "method": "Plane-wave PAW DFT in our DFT code, at 0 K, in a neutral periodic cell of 48 formula units, Zn46ZrO48, with a smooth cutoff centred at 570 eV (510 in HSE06). Structures were searched with the learned potential PET-MAD, and relaxed on the forces of r²SCAN+rVV10. The cations are in one fixed quasi-random arrangement. Vacancies and guest anions are on the lowest sites that a search of the stress-free phase found. The cell's a and c are relaxed, and it keeps its hexagonal shape. Values in r²SCAN, PBEsol, LDA and HSE06 are each relaxed again in that functional, on its own lattice. Gaps are between the last filled and the first empty level on four k-points that include Γ, after a search for lower electronic states. Optical permittivities and Born charges are by perturbation theory, on k-points that our DFT code refines. The ions' harmonic response, the stiffness and the Berry phases are by finite differences on a shifted 2×2×2 k-mesh, and in HSE06 on those four points.", "definitions": "Permittivities are relative and at fixed strain, stiffnesses are at fixed field, and piezoelectric constants are the proper ones. All are those of one domain, with no part from moving walls, hopping defects or a change of phase. Axis 3 is c, from a cation to the anion that it bonds along c, and the tensors are averaged about it. d33f = e33/C33 and e31f = e31 − e33·C13/C33 are a clamped film's, kt² = e33²/(e33² + ε₀·ε33·C33), and the sound speed is the longitudinal one at open circuit. The effective polar frequency is that at which one vibration with all the Born charges' strength would give the ions' part of the permittivity. The shifts are means along axis 3, for a field or a strain along it, and linearity is tested only there. Coordinations are Hoppe's effective ones.", "known_errors": ["Mean errors of r²SCAN+rVV10 against measurements at room temperature, with marks that were set beforehand: undoped wurtzites' stiffness, 5% on 15 values (mark 10%); undoped wurtzites' piezoelectric constants, 17% on 6 values (mark 20%); undoped wurtzites' static permittivity, 8% on 5 values (mark 15%); d33 in wurtzite alloys other than AlScN, 57% on 4 values (mark 30%), which misses; their gain in d33, 37% on 6 changes with doping (mark 50%); wurtzites' optical permittivity, 12% on 11 values (mark 10%) and 37% on 5 changes with doping (mark 50%), which misses.", "For ZnO and its alloys alone, the sizes were off by these amounts: static permittivity +12 to +18% (2 values); constants e +9 to +43% (3 values); constants d +71 to +122% (2 values); stiffness −19 to +14% (5 values); optical permittivity +13 to +20% (7 values).", "Most alloys' measured values are films' or resonators', and laboratories differ by up to about half, so that error may not all be the method's. Strained films, GaN's piezoelectric constants and hosts other than AlN, GaN and ZnO weren't checked against measurements.", "Against denser k-meshes, in three alloys, the semilocal permittivities, stiffnesses and e33 moved by 0.2% at most, and the shears' e by under 2%.", "In 8 polar cells VASP, along our DFT code's patterns of shifts, differed on average by 12.6% in the ions' part of ε33, 1.2% in e33 and 0.3% in C33.", "In 12 nitride alloys, the standard deviation between two or three quasi-random arrangements was 0 to 8% in e33, 1 to 12% in d33f and 0 to 5% in ε33."], "phases": {"wurtzite": {"static_permittivity_33": {"r²SCAN+rVV10": 11.06, "r²SCAN": 11.5, "PBEsol": 12.83, "LDA": 11.59, "HSE06": 11.7}, "static_permittivity_11": {"r²SCAN+rVV10": 8.87, "r²SCAN": 8.95, "PBEsol": 10.07, "LDA": 9.48, "HSE06": 8.29}, "optical_permittivity_33": {"r²SCAN+rVV10": 4.4, "r²SCAN": 4.35, "PBEsol": 5.19, "LDA": 5.02, "HSE06": 3.77}, "optical_permittivity_11": {"r²SCAN+rVV10": 4.34, "r²SCAN": 4.29, "PBEsol": 5.15, "LDA": 4.97, "HSE06": 3.71}, "e33_C_per_m2": {"r²SCAN+rVV10": 1.45, "r²SCAN": 1.38, "PBEsol": 1.34, "LDA": 1.42, "HSE06": 1.15}, "e31_C_per_m2": {"r²SCAN+rVV10": -0.62, "r²SCAN": -0.59, "PBEsol": -0.6, "LDA": -0.64, "HSE06": -0.57}, "e15_C_per_m2": {"r²SCAN+rVV10": -0.49, "r²SCAN": -0.46, "PBEsol": -0.46, "LDA": -0.49, "HSE06": -0.4}, "d33_pm_per_V": {"r²SCAN+rVV10": 14.9, "r²SCAN": 13.6, "PBEsol": 13.5, "LDA": 13.4, "HSE06": 11.1}, "d31_pm_per_V": {"r²SCAN+rVV10": -6.9, "r²SCAN": -6.3, "PBEsol": -6.4, "LDA": -6.4, "HSE06": -5.2}, "d15_pm_per_V": {"r²SCAN+rVV10": -13.4, "r²SCAN": -12.1, "PBEsol": -12.8, "LDA": -13.2, "HSE06": -9.4}, "d33f_pm_per_V": {"r²SCAN+rVV10": 7.3, "r²SCAN": 6.97, "PBEsol": 6.9, "LDA": 6.61, "HSE06": 5.93}, "e31f_C_per_m2": {"r²SCAN+rVV10": -1.42, "r²SCAN": -1.32, "PBEsol": -1.3, "LDA": -1.38, "HSE06": -1.14}, "thickness_coupling_kt2_percent": {"r²SCAN+rVV10": 9.8, "r²SCAN": 8.6, "PBEsol": 7.5, "LDA": 8.4, "HSE06": 6.2}, "C33_GPa": {"r²SCAN+rVV10": 199, "r²SCAN": 197, "PBEsol": 194, "LDA": 214, "HSE06": 193}, "C11_GPa": {"r²SCAN+rVV10": 198, "r²SCAN": 197, "PBEsol": 190, "LDA": 207, "HSE06": 201}, "C12_GPa": {"r²SCAN+rVV10": 126, "r²SCAN": 122, "PBEsol": 117, "LDA": 130, "HSE06": 115}, "C13_GPa": {"r²SCAN+rVV10": 109, "r²SCAN": 104, "PBEsol": 100, "LDA": 113, "HSE06": 96}, "C44_GPa": {"r²SCAN+rVV10": 36, "r²SCAN": 38, "PBEsol": 36, "LDA": 37, "HSE06": 43}, "sound_speed_along_c_km_per_s": {"r²SCAN+rVV10": 6.21, "r²SCAN": 6.18, "PBEsol": 6.07, "LDA": 6.3, "HSE06": 6.07}, "gap_eV": {"r²SCAN+rVV10": 1.09, "r²SCAN": 1.12, "PBEsol": 0.61, "LDA": 0.7, "HSE06": 2.33}, "lattice_constants_A": {"r²SCAN+rVV10": [3.245, 5.134], "r²SCAN": [3.255, 5.152], "PBEsol": [3.248, 5.154], "LDA": [3.207, 5.094], "HSE06": [3.27, 5.165]}, "what_explains_them_in_r²SCAN+rVV10": {"c_over_a": 1.582, "mean_u": 0.3865, "least_and_most_buckling_of_a_column_A": [0.44, 0.63], "volume_per_cation_site_A3": 23.41, "density_g_per_cm3": 5.713, "by_element": {"Zn": {"coordination": 4.0, "bond_A": 1.966, "bader_charge_e": 1.29, "born_charge_11_33_e": [2.09, 2.13], "shift_against_O_pm_per_MV_per_cm": 0.36, "shift_against_O_pm_per_percent_of_strain": 1.41}, "Zr": {"coordination": 4.4, "bond_A": 2.032, "bader_charge_e": 2.58, "born_charge_11_33_e": [4.17, 5.07], "shift_against_O_pm_per_MV_per_cm": 1.2, "shift_against_O_pm_per_percent_of_strain": 1.77}, "O": {"coordination": 3.9, "bond_A": 1.968, "bader_charge_e": -1.29, "born_charge_11_33_e": [-2.09, -2.15]}}, "vacancies'_and_guest_anions'_sites": [{"what": "cation vacancy", "bonded_sites": ["O", "O", "O", "O"], "nearest_dopant_A": 3.2}], "effective_polar_frequency_11_33_per_cm": [399, 339], "ions'_part_of_the_permittivity_33": {"linear": 6.66, "between fields of ±1 MV/cm": 6.66}, "with_the_ions_clamped": {"e33_C_per_m2": -0.62, "C33_GPa": 305}, "ions'_part_of_e33_C_per_m2": {"linear": 2.08, "between strains of ±0.5%": 2.08}}}}, "changes": {"from": "ZnO, stress-free", "the wurtzite phase's static permittivity along c": {"r²SCAN+rVV10": 1.54, "r²SCAN": 1.85, "PBEsol": 1.97, "LDA": 1.48, "HSE06": 2.66, "methods_agree_on_the_sign": "yes"}, "the wurtzite phase's e33, in C/m²": {"r²SCAN+rVV10": 0.12, "r²SCAN": 0.12, "PBEsol": 0.09, "LDA": 0.1, "HSE06": -0.01, "methods_agree_on_the_sign": "too close to tell"}, "the wurtzite phase's d33 with its plane clamped, in pm/V": {"r²SCAN+rVV10": 1.35, "r²SCAN": 1.26, "PBEsol": 1.15, "LDA": 1.1, "HSE06": 0.63, "methods_agree_on_the_sign": "yes"}, "the wurtzite phase's thickness coupling kt², in %": {"r²SCAN+rVV10": 1.2, "r²SCAN": 0.8, "PBEsol": 0.6, "LDA": 0.9, "HSE06": -0.9, "methods_agree_on_the_sign": "no"}, "the wurtzite phase's C33, in GPa": {"r²SCAN+rVV10": -24, "r²SCAN": -24, "PBEsol": -23, "LDA": -25, "HSE06": -26, "methods_agree_on_the_sign": "yes"}}, "r²SCAN+rVV10_structure_of_the_wurtzite_phase": {"cell_A": [[9.735, 0.0, 0.0], [0.0, 11.241, 0.0], [0.0, 0.0, 10.268]], "fractional_positions": {"Zn": "0.9979 0.9994 0.9985; 0.1666 0.2490 0.9978; 0.9971 0.1652 0.2493; 0.1637 0.4190 0.2507; 0.9967 0.9989 0.5049; 0.1646 0.2539 0.5055; 0.0000 0.1662 0.7519; 0.1686 0.4165 0.7521; 0.9999 0.4994 0.9999; 0.1679 0.7495 0.9972; 0.9970 0.6653 0.2502; 0.1498 0.9093 0.2401; 0.9993 0.4983 0.5025; 0.1644 0.7405 0.5067; 0.9997 0.6667 0.7520; 0.1738 0.9195 0.7544; 0.3403 0.9963 0.0304; 0.5017 0.2501 0.9975; 0.3324 0.1829 0.2400; 0.5020 0.4226 0.2489; 0.5086 0.2572 0.5057; 0.3350 0.1598 0.7540; 0.5002 0.4171 0.7522; 0.3339 0.5019 0.0030; 0.5001 0.7544 0.0055; 0.3353 0.6689 0.2490; 0.3343 0.5000 0.4996; 0.5047 0.7419 0.4981; 0.3359 0.6661 0.7513; 0.4971 0.9181 0.7458; 0.6621 0.9983 0.0051; 0.8316 0.2495 0.0030; 0.6648 0.1652 0.2487; 0.8326 0.4175 0.2503; 0.6755 0.0006 0.4987; 0.8362 0.2481 0.4988; 0.6689 0.1656 0.7510; 0.8336 0.4158 0.7515; 0.6667 0.5025 0.0009; 0.8322 0.7502 0.0012; 0.6628 0.6718 0.2478; 0.8201 0.9171 0.2476; 0.6705 0.4992 0.5008; 0.8342 0.7489 0.4998; 0.6666 0.6670 0.7506; 0.8328 0.9156 0.7513", "Zr": "0.3406 0.9967 0.4485", "O": "0.9930 0.0001 0.1909; 0.1605 0.2531 0.1909; 0.0053 0.1637 0.4433; 0.1669 0.4168 0.4436; 0.0033 0.9985 0.6956; 0.1699 0.2478 0.6961; 0.9989 0.1668 0.9430; 0.1679 0.4163 0.9433; 0.9986 0.5002 0.1918; 0.1642 0.7461 0.1903; 0.9998 0.6637 0.4428; 0.1608 0.9081 0.4420; 0.0014 0.4994 0.6942; 0.1677 0.7520 0.6968; 0.9998 0.6668 0.9432; 0.1736 0.9205 0.9483; 0.3185 0.0076 0.2309; 0.5017 0.2556 0.1907; 0.3381 0.1765 0.4419; 0.5019 0.4192 0.4421; 0.3317 0.0010 0.6629; 0.4989 0.2485 0.6960; 0.3341 0.1594 0.9482; 0.4996 0.4174 0.9434; 0.3306 0.4987 0.1946; 0.4977 0.7412 0.1896; 0.3326 0.6670 0.4435; 0.5106 0.9111 0.4560; 0.3340 0.4996 0.6916; 0.5003 0.7502 0.6911; 0.3339 0.6668 0.9414; 0.4933 0.9199 0.9383; 0.6691 0.0068 0.1896; 0.8332 0.2518 0.1947; 0.6669 0.1671 0.4437; 0.8353 0.4142 0.4431; 0.6672 0.9998 0.6916; 0.8351 0.2494 0.6909; 0.6670 0.1666 0.9411; 0.8328 0.4163 0.9429; 0.6692 0.5015 0.1923; 0.8341 0.7503 0.1929; 0.6711 0.6637 0.4415; 0.8373 0.9147 0.4416; 0.6672 0.4992 0.6928; 0.8343 0.7494 0.6916; 0.6662 0.6682 0.9410; 0.8319 0.9163 0.9415"}}, "run_times": ["one phase's search with PET-MAD, and its r²SCAN+rVV10 relaxations in our DFT code, 2 runs (95 atoms): 552 to 685 s each on 8 vCPUs (Intel Xeon).", "r²SCAN+rVV10 relaxations and responses to fields and strains, for 1 phase, in our DFT code (95 atoms): 16,674 s on 16 vCPUs (Intel Xeon).", "the phases relaxed again in r²SCAN, in our DFT code, with steps from PET-MAD (95 atoms): 222 s on 8 vCPUs (Intel Xeon).", "r²SCAN relaxations and responses to fields and strains, for 1 phase, in our DFT code (95 atoms): 3,149 s on 16 vCPUs (AMD EPYC).", "the phases relaxed again in PBEsol, in our DFT code, with steps from PET-MAD (95 atoms): 84 s on 8 vCPUs (Intel Xeon).", "PBEsol relaxations and responses to fields and strains, for 1 phase, in our DFT code (95 atoms): 2,259 s on 16 vCPUs (AMD EPYC).", "the phases relaxed again in LDA, in our DFT code, with steps from PET-MAD (95 atoms): 78 s on 8 vCPUs (Intel Xeon).", "LDA relaxations and responses to fields and strains, for 1 phase, in our DFT code (95 atoms): 1,945 s on 16 vCPUs (AMD EPYC).", "HSE06 relaxations and responses to fields and strains, for 1 phase, in our DFT code (95 atoms): 233 s on one H100."]}